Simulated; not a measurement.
{"formula": "LuNi", "space_group": "Pnma", "property": "relaxed structure and ground state", "method": {"name": "HSEsol", "program": "dft", "in_general": "The crystal is relaxed with density functional theory in a plane-wave PAW code, using HSEsol, a hybrid of PBEsol with a quarter of exact exchange at short range, with spin. DFT starts from a learned potential's guess (PET-MAD or PET-OMat) where that lies near the starting structure, and from the starting structure too where the guess goes far. A few collinear magnetic orders are tried wherever a moment survives, and the relaxation keeps the starting symmetry unless such an order lowers it. All this is at 0 K, for perfectly ordered crystals, without zero-point energy, spin–orbit coupling, a Hubbard U or long-range dispersion forces. Here r²SCAN relaxes each crystal first and searches its magnetic orders. HSEsol then relaxes it again on a coarser k-mesh, and its energy is corrected to the usual mesh by the change that r²SCAN shows between the two. In HSE06, where we tested it, that leaves an error of about 2 meV per atom in an insulator, and up to 20 in a metal. Where both functionals give a crystal no moments and a gap of over 0.15 eV, and r²SCAN shows that the coarser mesh displaces its structure, that is corrected in the same way.", "caveats": ["Elemental Ni's magnetic order and energy are in doubt, since its d orbitals have several states. In our tests in HSE06, a ferromagnet of lower symmetry lay 0.05 eV per atom below the cubic one that was compared.", "HSEsol keeps HSE06's screening length, which HSE06's authors chose partly by its agreement with 13 solids' measured band gaps."]}, "notes": ["HSEsol began from r²SCAN's result, and ran on a coarser k-mesh. Its energy is corrected to the usual mesh by the change that r²SCAN shows between the two, which in a metal leaves it uncertain by 5 to 20 meV per atom.", "Elemental Ni's magnetic order and energy are in doubt, since its d orbitals have several states. In our tests in HSE06, a ferromagnet of lower symmetry lay 0.05 eV per atom below the cubic one that was compared."], "structure": {"cell": {"a": 6.745, "b": 4.063, "c": 5.3}, "sites": [["Lu", "4c", 0.1805, 0.25, 0.1372], ["Ni", "4c", 0.0366, 0.25, 0.6323]], "relaxed_in": "HSEsol", "starting_structure": "a calculated one from the Materials Project", "before_relaxation": {"space_group": "Pnma", "cell": {"a": 6.887, "b": 4.015, "c": 5.297}, "sites": [["Lu", "4c", 0.1798, 0.25, 0.1321], ["Ni", "4c", 0.0355, 0.25, 0.626]]}}, "values": {"volume_Å3_per_atom": 18.16, "density_g_per_cm3": 10.69, "formation_energy_eV_per_atom": -0.474, "band_gap_eV": 0.0, "magnetic_order": "none"}, "notes_on_the_results": {"notes": ["Relaxed LuNi: space group Pnma, 8 atoms in the primitive cell, 18.16 Å³ per atom, 10.69 g/cm³", "Neighbours: Lu has 7 Ni (5 at 2.79, 1 at 2.80 and 1 at 2.85 Å) and 8 Lu (4 at 3.47, 2 at 3.49 and 2 at 3.58 Å). Ni has 2 Ni at 2.52 Å (108° apart) and 7 Lu (5 at 2.79, 1 at 2.80 and 1 at 2.85 Å).", "Formation energy: −0.474 eV per atom, from hcp Lu (space group P6_3/mmc, ferromagnetic in the lowest state that our search found in HSEsol, unlike the real metal) and ferromagnetic fcc Ni (space group Fm-3m).", "Magnetism: no moments. No lower state with moments came from a search in r²SCAN, or from a start with high spins in HSEsol.", "r²SCAN had relaxed the crystal to 18.42 Å³ per atom.", "Band gap (HSEsol): none, so it is a metal."]}, "run_times": {"this_calculation": ["r²SCAN single point, 12 runs (8 atoms): from 15 s (224 k-points, light settings) to 45 s (600 k-points) on 4 vCPUs, summing to 5.6 min.", "r²SCAN single point, 2 runs (16 atoms, 128 k-points, spin-polarised, light settings): 14 to 16 s each on 16 vCPUs (AMD EPYC).", "r²SCAN relaxation (8 atoms, 280 k-points, 6 steps): 14 s on 16 vCPUs (AMD EPYC).", "HSEsol single point, 3 runs (8 atoms, 72 k-points): from 77 s to 5.6 min (spin-polarised) on 16 vCPUs, summing to 8.8 min.", "HSEsol relaxation, 2 runs (8 atoms): 11 min (96 k-points, 9 steps) and 12 min (72 k-points, 12 steps) on 16 vCPUs (AMD EPYC).", "Together these used 9.1 vCPU-hours."]}}